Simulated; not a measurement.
{"formula": "CeRu2Al10", "space_group": "Cmcm", "property": "relaxed structure and formation energy", "method": {"name": "r²SCAN", "program": "dft", "known_error": "On alloys and other crystals with few anions or none in our tests, it missed measured formation enthalpies by 0.05 eV per atom and volumes by 1.5% on average."}, "notes": ["A learned potential took the relaxation's first steps, and DFT finished it. No distortion of lower symmetry was looked for, except any that an order of spins or orbitals brings, so the crystal may be unstable against one.", "The hull is built from a list of measured and predicted phases of these elements, in the same method. Most of those were relaxed by a learned potential and then loosely by DFT, which in a few left the potential's cell as it was.", "In our tests the cohesive energies of 22 transition metals missed by 0.4 eV per atom on average, and a compound carries its elements' errors in proportion.", "The states at the Fermi level are averaged over about 0.1 eV.", "A label such as Al1 counts that element's sites, in the structure's order.", "The formation energy is relative to fcc Ce, hcp Ru and fcc Al.", "Our list of phases has no other structure of this formula, so none was compared.", "r²SCAN leaves the 4f electron of trivalent Ce at the Fermi level, which can make an insulator a metal. A partly filled 4f shell has several states in r²SCAN, and a calculation can end in one that is up to 0.1 eV per atom above the lowest.", "r²SCAN can give a metal moments that are too large, or that the real one lacks, and can choose the wrong order.", "The moment on Ce is the spin alone, without the orbital moment, which opposes the spin and is usually larger."], "values": {"formation_energy_eV_per_atom": -0.558, "energy_above_hull_meV_per_atom": 0, "cohesive_energy_eV_per_atom": 4.6, "band_gap_eV": 0.0, "states_at_fermi_level_per_eV_per_atom": 0.25, "unenhanced_sommerfeld_coefficient_mJ_per_K2_per_mol_of_atoms": 0.6, "density_g_per_cm3": 4.8, "volume_Å3_per_atom": 16.29, "magnetic_order": "antiferromagnetic", "kind_of_order_is_decided_in_this_method": true, "net_moment_μB_per_formula_unit": 0.0, "dimensions_of_bonding": 3, "is_polar": false, "nearest_neighbours_Å": {"Ru–Al": 2.57, "Al–Al": 2.62, "Ce–Al": 3.18}, "neighbours": {"Ce": "16 Al at 3.18 to 3.62 Å and 4 Ru at 3.47 Å", "Ru": "10 Al at 2.57 to 2.75 Å and 2 Ce at 3.47 Å [icosahedron]", "Al1": "2 Ru at 2.57 Å, 8 Al at 2.70 to 2.87 Å and 2 Ce at 3.32 Å [distorted icosahedron]", "Al2": "2 Ru at 2.61 Å, 8 Al at 2.62 to 2.87 Å and 2 Ce at 3.22 Å [distorted icosahedron]", "Al3": "8 Al at 2.62 to 3.06 Å, 2 Ru at 2.66 Å and 1 Ce at 3.18 Å", "Al4": "9 Al at 2.66 to 3.06 Å, 2 Ru at 2.75 Å and 1 Ce at 3.18 Å", "Al5": "2 Ru at 2.57 Å, 8 Al at 2.66 to 2.83 Å and 2 Ce at 3.23 and 3.62 Å"}, "lowest_mixture_of_other_formulas": [{"formula": "Ru4Al13", "space_group": "C2/m", "share_of_atoms": 0.654, "formation_energy_eV_per_atom": -0.57}, {"formula": "Ce3Al11", "space_group": "Immm", "share_of_atoms": 0.269, "formation_energy_eV_per_atom": -0.395, "structure_is_from": "the Materials Project"}, {"formula": "CeAl3", "space_group": "P6_3/mmc", "share_of_atoms": 0.077, "formation_energy_eV_per_atom": -0.45, "structure_is_from": "the Materials Project"}], "energy_above_that_mixture_meV_per_atom": -45}, "measured": ["Measured at an unlisted temperature: a = 9.127 Å, b = 10.282 Å and c = 9.190 Å (Tursina et al., Acta Crystallographica E, 2005; COD 2205174). The relaxed volume is 1.8% smaller. In the measured cell, the relaxed fractional coordinates put every atom within 0.03 Å of its measured place.", "The measured magnetic order of its Ce atoms is antiferromagnetic, by neutron scattering, at low temperature (quoted by Robert et al., arXiv:1408.6780, 2014).", "The measured ordered moment of its Ce atoms is 0.34 μB (quoted by Adroja et al., arXiv:1306.0223, 2013). In Ce the orbital moment opposes the spin and is often the larger, so the measured moment can't be compared with a calculated spin, and any nearness of the two is chance.", "The measured Néel temperature of its Ce atoms is 27 K, by muon spin relaxation, on a polycrystal (Adroja et al., arXiv:1306.0223, 2013).", "A real order can be non-collinear, or repeat over a longer distance than any of the few arrangements that are calculated.", "An ordered moment that is measured by neutrons includes the orbital part, and in an antiferromagnet is lowered by zero-point fluctuations of the spins, while a calculated one is the spin within a sphere.", "Measured: Sommerfeld coefficient 1.77 mJ/(K²·mol of atoms) (YbFe2Al10 type, single crystal, low-temperature ordered state, below 27 K transition, relaxation calorimetry).", "Measured on CeRu2Al10 (phase not stated): optical gap 0.04 eV (single crystal, 10 K, c-f hybridization gap, from shoulder or peak in optical conductivity, approximate, polarized optical reflectivity).", "Measured: volume 16.59 Å³/atom (293 K, diffraction)."], "structure": {"cell": {"a": 9.054, "b": 10.264, "c": 9.118}, "sites": [["Ce", "4c", 0, 0.1228, 0.25], ["Ru", "8d", 0.25, 0.25, 0], ["Al", "8e", 0.2276, 0, 0], ["Al", "8f", 0, 0.1611, 0.601], ["Al", "8f", 0, 0.3776, 0.0517], ["Al", "8g", 0.1488, 0.6299, 0.25], ["Al", "8g", 0.2276, 0.3647, 0.25]], "relaxed_in": "r²SCAN", "before_relaxation": {"source": "a measured one from the Crystallography Open Database", "space_group": "Cmcm", "cell": {"a": 9.127, "b": 10.282, "c": 9.19}, "sites": [["Ce", "4c", 0, 0.1238, 0.25], ["Ru", "8d", 0.25, 0.25, 0], ["Al", "8e", 0.2276, 0, 0], ["Al", "8f", 0, 0.1607, 0.6011], ["Al", "8f", 0, 0.3774, 0.0504], ["Al", "8g", 0.1491, 0.6304, 0.25], ["Al", "8g", 0.2248, 0.3641, 0.25]]}}, "notes_on_the_results": {"notes": ["By learned potentials' estimate, a mixture with Ce₂Ru₃Al₁₅ (from the Materials Project, space group P6_3/mcm), which is not calculated here, lies about 17 meV per atom below the lowest calculated mixture of competing phases. Such an estimate is often off by about 10 meV per atom. The estimate rests on a structure that a learned potential relaxed, and DFT didn't.", "The relaxed crystal is itself among the listed phases, one from the Materials Project, and the Materials Project or the COD lists a sample in its space group."]}, "run_times": {"relaxation_and_ground_state": ["The learned potential PET-MAD, first guess at the structure, which DFT may not use (26 atoms): 10 s on 4 vCPUs (AMD EPYC).", "r²SCAN single point (26 atoms, 32 k-points, spin-polarised): 6.4 min on 4 vCPUs (AMD EPYC).", "r²SCAN single point, 16 runs: from 21 s (26 atoms, 108 k-points, light settings) to 28 min (52 atoms, 72 k-points, spin-polarised, light settings) on 16 vCPUs (AMD EPYC), summing to 1.8 h.", "r²SCAN single point, 3 runs (52 atoms, 128 k-points, spin-polarised): 3.8 to 45 min each on 32 vCPUs, summing to 79 min.", "r²SCAN relaxation, 3 runs (spin-polarised): from 2.9 min (26 atoms, 108 k-points, 6 steps) to 19 min (52 atoms, 128 k-points, 4 steps) on 16 vCPUs (AMD EPYC), summing to 33 min.", "r²SCAN relaxation, 2 runs (52 atoms, spin-polarised, 4 steps): 19 min (48 k-points) and 68 min (128 k-points) on 32 vCPUs (AMD EPYC).", "r²SCAN relaxation, with its SCF unconverged, 2 runs (52 atoms, spin-polarised): 6.8 min (48 k-points) and 32 min (128 k-points) on 16 vCPUs (AMD EPYC).", "r²SCAN single point, with its SCF unconverged, 2 runs (52 atoms, 128 k-points, spin-polarised): 15 min each on 16 vCPUs (AMD EPYC).", "r²SCAN single point with band energies, with its SCF unconverged (52 atoms, 128 k-points, bands at 78 k-points, spin-polarised): 17 min on 16 vCPUs (AMD EPYC).", "r²SCAN single point with band energies (52 atoms, 128 k-points, bands at 78 k-points, spin-polarised): 32 min on 32 vCPUs (Intel Xeon).", "Together these used 167 vCPU-hours."]}}